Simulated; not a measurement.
{"formula": "V2Ru5Ir", "space_group": "Amm2", "property": "electric field gradients and quadrupole couplings", "method": {"name": "r²SCAN", "program": "dft", "known_error": "These runs use the DFT code's usual PAW data, as the ground state did."}, "notes": ["The gradients are for atoms at rest. Vzz is the tensor's principal value of largest size. A coupling is the size of eQVzz/h, for the isotope's tabulated quadrupole moment Q (Stone, IAEA, INDC(NDS)-0833, 2021). A site's number counts its element's sites in the structure's order.", "Spin–orbit coupling is left out, which can move the gradients at and beside Ir. In our tests it moved some heavy elements' by next to nothing, and Bi's in Bi₂Se₃ by over half.", "The gradients are those of the magnetic state, whose order, uneven filling of the orbitals or slight distortion can give a site a gradient or an asymmetry that the structure's symmetry forbids. Where it makes a site's atoms differ, the largest is given. An NQR line leaves out the hyperfine field of that order, which would split it.", "The remaining notes are on the crystal's structure and ground state.", "r²SCAN can give a metal moments that are too large, or that the real one lacks, and can choose the wrong order."], "caution": "Some of these results are doubtful; see the notes after them.", "structure": {"cell": {"a": 4.25, "b": 5.414, "c": 9.392}, "sites": [["V", "2a", 0, 0, 0], ["V", "2b", 0.5, 0, 0.3324], ["Ru", "2a", 0, 0, 0.4963], ["Ru", "4d", 0, 0.2439, 0.2485], ["Ru", "4e", 0.5, 0.2449, 0.0832], ["Ir", "2b", 0.5, 0, 0.8349]], "relaxed_in": "r²SCAN", "starting_structure": "a calculated one from the Open Quantum Materials Database"}, "values": {"sites": {"V1": {"Vzz_1e21_V_per_m2": -1.72, "asymmetry": 0.32, "isotope": "51V", "quadrupole_coupling_size_MHz": 2.16, "highest_NQR_line_MHz": 0.458}, "V2": {"Vzz_1e21_V_per_m2": -1.73, "asymmetry": 0.23, "isotope": "51V", "quadrupole_coupling_size_MHz": 2.18, "highest_NQR_line_MHz": 0.464}, "Ru1": {"Vzz_1e21_V_per_m2": 0.76, "asymmetry": 0.4, "isotope": "101Ru", "quadrupole_coupling_size_MHz": 8.44, "highest_NQR_line_MHz": 2.46}, "Ru2": {"Vzz_1e21_V_per_m2": 0.89, "asymmetry": 0.53, "isotope": "101Ru", "quadrupole_coupling_size_MHz": 9.93, "highest_NQR_line_MHz": 2.84}, "Ru3": {"Vzz_1e21_V_per_m2": 1.19, "asymmetry": 0.76, "isotope": "101Ru", "quadrupole_coupling_size_MHz": 13.2, "highest_NQR_line_MHz": 3.64}, "Ir": {"Vzz_1e21_V_per_m2": -1.27, "asymmetry": 0.24, "Vzz_axis": "along c", "isotope": "191Ir", "quadrupole_coupling_size_MHz": 25.1, "highest_NQR_line_MHz": 12.6}}}, "ground_state": {"method": "r²SCAN", "program": "dft", "energy_above_hull_meV_per_atom": 45, "magnetic_order": "ferromagnetic"}, "notes_on_the_results": {"notes": ["At Ir, a coarser mesh of k-points changes the gradient by 10%.", "By Löwdin's projections in the DFT code, Ir's d orbitals hold 7.87 electrons, and dxy + dx²−y² − (dxz + dyz)/2 − dz² is +0.01, with z along the axis of Vzz. These counts move charge from anions to cations, so they compare only between sites with like neighbours, and to about 0.03 electron. A positive imbalance makes Vzz more positive, but uneven p orbitals, which aren't counted, often outweigh it.", "The gradient at Ir is less sure than the known error says.", "At V1, V2, Ru1, Ru2 and Ru3, a coarser mesh of k-points may change the gradient by up to a quarter, or by 0.04 × 10²¹ V/m² where it is small.", "The remaining notes are on the crystal's structure and ground state.", "Another structure of this formula, one from Alexandria in space group Cm, lies 28 meV per atom below the crystal."]}, "run_times": {"this_property": ["r²SCAN single point with electric field gradients (8 atoms, 3,510 k-points, spin-polarised): 3.8 min on 16 vCPUs (Intel Xeon).", "r²SCAN single point with electric field gradients on a coarser k-mesh as a check (8 atoms, 1,728 k-points, spin-polarised): 96 s on 16 vCPUs (Intel Xeon).", "r²SCAN single point (8 atoms, 864 k-points, spin-polarised): 1.8 min on 16 vCPUs (Intel Xeon).", "Together these used 1.9 vCPU-hours."]}}